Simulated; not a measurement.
{"fragment": "SiHOC(CH3)(CHC(CH3)(O))", "formula": "SiC5H8O2", "face": "Ru(0001)", "about": "Part of a network of reactions for the thermal atomic layer deposition of Ru on itself. The slab was cut from the crystal at rev-vdW-DF2's lattice (a = 2.711, c = 4.276 Å), and is 6.4 Å thick, with its lowest 50% of atoms held. In rev-vdW-DF2's tests of this slab with Cl, CO and an adatom, a finer k-mesh than the energies' moved an energy of adsorption by up to 0.01 eV (0.5%), a wider cell (where the site was the same) by 0.01 eV (0.6%), and more held layers by 0.07 eV (3.3%), where the percentages are of those energies' mean size.", "method": "Plane-wave PAW DFT. rev-vdW-DF2 made the structures and vibrations, from starts that learned potentials proposed, and r²SCAN+rVV10, optB88-vdW and RPBE are single points on those structures. optB88-vdW is close kin to rev-vdW-DF2, so their agreement shows little, and RPBE has no dispersion, so it binds large fragments too weakly. A star marks what is adsorbed. Each fragment is alone in its cell on a clean face, where a film that grows is crowded and rough. Energies are electronic, with no zero-point energy unless they say so. The slab is Ru64, with its lowest 32 atoms held, in a cell of 1.02 nm² by 25 Å, with a dipole correction. Its k-mesh is 2×2 shifted for structures and 3×3 shifted for energies, which are extrapolated from a Gaussian smearing of 0.2 eV. Each energy had a search for lower electronic states. rev-vdW-DF2's also tested for a magnet, and the other methods have spin only where it found one. Free molecules and solids were relaxed in rev-vdW-DF2 too, in cells and meshes of their own, and each method has one cutoff for them and the slab. Atoms count as bonded within 1.22 times the sum of their covalent radii plus 0.1 Å, and hollows of different stacking aren't told apart. Wavenumbers are with the slab held still, so by the reduced mass the stretch of a bond to one of its atoms is too low, by up to about half where that atom is much the lighter.", "search": "The learned potential PET-MAD relaxed 112 starts, which were made by docking it at random sites. It then tried 96 changes to the lowest. Another learned potential relaxed 144 more starts. DFT relaxed 5 of the proposed structures.", "known_errors": ["Against 9 binding energies of H, O and small molecules on Ru, Rh and Ir, derived from measurements, the mean absolute error was 0.33 eV (29% of the mean size) in rev-vdW-DF2, 0.49 (43%) in r²SCAN+rVV10, 0.33 (29%) in optB88-vdW and 0.29 (25%) in RPBE. In rev-vdW-DF2, all of them were too strong. RPBE's error is mostly that of NH₃ and two alkanes, which it binds too weakly or not at all. In rev-vdW-DF2, 7 differences between them of over 0.2 eV (0.61 on average) were 25% off, and 100% had the right sign. So rev-vdW-DF2 missed our pass mark (0.2 eV and 25%, with differences under 50% off and 85% right in sign). Trends between faces are barely tested. No measured case had a halogen, a precursor or a large ligand, or was on Mo or a compound.", "A random 75 early fragments were searched again, about three times as hard and from another seed. In rev-vdW-DF2 that found a state over 0.1 eV lower (3% of a mean formation energy) in 6 of them, by at most 0.8 eV. The larger ones among them had had about 50 to 65 starts on PET-MAD, where later ones have 112."], "first_starts_that_became_something_else_on_PET-MAD": {"cyclo[C(CH3)(CHC(CH3)(O))OSiH]*": 16, "SiOC(CH3)(CHC(CH3)(O))* + H*": 15, "cyclo[C(CH3)CHC(CH3)OSiHO]*": 4, "cyclo[C(CH3)(CHC(CH3)(O))OSi]* + H*": 4, "others": 5}, "formation_energy_eV": {"reaction": "5 CH4(g) + 2 H2O(g) + SiH4(g) → SiHOC(CH3)(CHC(CH3)(O))* + 10 H2(g)", "rev-vdW-DF2": 1.96, "r²SCAN+rVV10": 2.21, "optB88-vdW": 1.99, "RPBE": 5.15, "range": "3.19 eV, 113% of their mean size (0.25 eV without RPBE)", "signs": "agree"}, "in_rev-vdW-DF2": {"bonded": "O to 1 Ru (×2); C to 1 Ru (×2); Si to 3 Ru", "bonds_to_the_slab_Å": {"O6–Ru(s)": [2.05], "C7–Ru(s)": [2.22], "C9–Ru(s)": [2.21], "O14–Ru(s)": [2.19], "Si15–Ru(s)": [2.36, 2.39, 2.73]}, "own_bonds_Å": {"C1–C5": 1.5, "C5–O6": 1.32, "C5–C7": 1.42, "C7–C9": 1.5, "C9–C10": 1.52, "C9–O14": 1.47, "O14–Si15": 1.77, "Si15–H16": 1.5}, "bader_charge_e": -0.37, "bader_charges_e": {"C1": -0.01, "C5": 0.63, "O6": -1.07, "C7": -0.12, "C9": 0.27, "C10": 0.02, "O14": -1.23, "Si15": 1.6}, "work_function_eV": {"clean": 5.3, "with_it": 4.57}, "d_band_centre_of_the_bonded_atoms_when_clean_eV": -1.46, "largest_move_of_a_slab_atom_Å": 0.09, "wavenumbers_cm-1": "95 104 121 139 186 201 228 256 266 282 294 312 324 353 415 438 449 495 551 585 635 701 767 808 875 912 965 976 1006 1036 1145 1153 1297 1334 1340 1358 1390 1418 1422 1437 2071 2640 2891 2937 2984 3012 3028 3041", "poses_and_their_eV_above_it_on_the_structures_mesh": [["O to 1 Ru (×2); C to 1 Ru (×2); Si to 3 Ru", 0.0], ["C to 1 Ru (×2); O to 2 Ru; C to 2 Ru; Si to 3 Ru", 0.02], ["C to 1 Ru (×2); O to 1 Ru; C to 2 Ru; H to 1 Ru; Si to 3 Ru", 0.07], ["C to 1 Ru (×3); O to 2 Ru; Si to 3 Ru", 0.12], ["C to 1 Ru (×2); O to 2 Ru; C to 2 Ru; O to 1 Ru; Si to 3 Ru", 0.27]], "structure_Å": "C1 0.00 0.00 2.81; H2 -0.73 0.80 2.97; H3 0.21 -0.53 3.75; H4 -0.47 -0.80 2.17; C5 1.31 0.49 2.24; O6 2.23 -0.44 2.06; C7 1.60 1.88 2.18; H8 0.88 2.54 2.68; C9 2.99 2.41 2.08; C10 3.95 1.98 3.18; H11 3.55 2.29 4.17; H12 4.94 2.43 3.05; H13 4.05 0.89 3.17; O14 2.78 3.87 2.13; Si15 4.09 5.04 1.89; H16 4.49 5.37 3.30; Ru(s) 2.38 -0.55 0.02; Ru(s) 0.99 1.78 0.05; Ru(s) 3.71 1.86 0.07; Ru(s) 2.35 4.15 -0.01; Ru(s) 5.15 4.12 0.00; Ru(s) 3.70 6.52 0.06"}, "run_times": ["a search for a fragment's poses with the learned potential PET-MAD (80 atoms): 596 s on 16 vCPUs (AMD EPYC).", "relaxations with a learned potential, and not DFT (80 atoms): 23 s on one shared H100.", "rev-vdW-DF2 relaxation of a slab, 6 runs (64 to 80 atoms): 29 to 248 s each on 16 vCPUs (AMD EPYC).", "rev-vdW-DF2 single point on a slab, with a search for lower electronic states, 4 runs (64 to 80 atoms): 18 to 472 s each on 16 vCPUs (AMD EPYC, Intel Xeon).", "r²SCAN+rVV10 single point on a slab, with a search for lower electronic states, 2 runs (64 to 80 atoms): 115 to 241 s each on 16 vCPUs (AMD EPYC).", "optB88-vdW single point on a slab, with a search for lower electronic states, 2 runs (64 to 80 atoms): 35 to 66 s each on 16 vCPUs (AMD EPYC).", "RPBE single point on a slab, with a search for lower electronic states, 2 runs (64 to 80 atoms): 31 to 52 s each on 16 vCPUs (AMD EPYC).", "rev-vdW-DF2 force constants of an adsorbate by finite differences in the DFT code, 3 runs (80 atoms): 500 to 727 s each on 16 vCPUs (AMD EPYC)."]}